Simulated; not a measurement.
{"step": "Si–H + NH₃ → Si–NH₂ + H₂", "site": "a dangling bond on Si, backed by two Si and one O", "place": "1.2 Å into the Si from interface 1, Si(001) under SiO₂", "stack": "SiO₂ on Si(001)", "series": ["a molecule that takes the H off one passivated site (at H133, a dangling bond on Si, backed by two Si and one O) in a stack of SiO₂ on Si(001), by the molecule", "the step X–H + NH₃ → X–NH₂ + H₂ (X is the site's own atom), at the dangling bonds in a stack of SiO₂ on Si(001)"], "model": "The clean cell has 258 atoms and is 12.2 × 12.2 Å in the plane. It repeats 18 Å of Si and 12 Å of amorphous SiO₂, with no vacuum. In the plane the Si has r²SCAN's lattice constant (a = 5.444 Å). The film is one small, fully bonded network of about 2.3 g/cm³, which stands in for the glass. The channel's atoms with one, two and three bonds to O number 2, 6 and 2 at interface 1, and 4, 5 and 2 at interface 2. The cell is one of 48 networks that were annealed by switching bonds under a model of springs, with six H atoms on chosen sorts of site. The learned potential PET-MAD relaxed the lowest, and r²SCAN chose among eight for a low energy, a clean gap, a small field in the channel and a usual density. The cell was aged until 47 anneals and pushes with PET-MAD proposed nothing that r²SCAN put 0.01 eV lower. r²SCAN then relaxed its atoms and its period. A real interface has many local structures, and this is only one.", "method": "Plane-wave PAW DFT in our DFT code, with waves that fade out about a cutoff of 510 eV and end at 561, the one k-point (¼, ¼, ¼) and 0.01 eV of Gaussian smearing. A model of springs sketched routes for this step, with its possible partners and the sides from which they meet. PET-MAD and another learned potential followed those, and proposed 4 routes. The meta-GGA r²SCAN took a single point at each one's top, and relaxed the ends of each, with all atoms free in a fixed lattice. It ran a climbing-image nudged elastic band of five inner images on 2 of them, and the one with about the lowest top is given, with a preference for the named bonds and for low ends. The screened hybrid HSE06 then relaxed that route's ends and band again. The values in the double range-separated hybrid HISS are single points on HSE06's structures. The values in r²SCAN+rVV10 and the GGA RPBE are single points on r²SCAN's structures. The periodic images of each stage's fitted dipole are removed by this study's own model of layered dielectrics. Every functional's start, top and end were solved with a search for lower electronic states. This is one step at one site of one model, and another mechanism can be lower. The energies have no vibrations, tunnelling or temperature.", "known_errors": "Against 10 measured activation energies of H₂'s reaction with dangling bonds and of the H's loss, with zero-point terms, HSE06 was 0.35 eV off on average (16% of their size). That missed our marks, but beat predicting no change between like cases. The others' mean misses were: HISS 0.36 eV (17%), r²SCAN 0.39 eV (18%). At the Si and Ge of a channel, its barriers counted from H₂ in the gas were on average 0.33 eV too low (21%), and its energies to free an H atom 0.48 eV too high (18%). Some of the measured barriers count from H₂ dissolved in the oxide, which could move that first error by 0.1 eV (6%) either way. Those are all in Si, SiGe, SiC or SiO₂, and no other material's, passivant's or step's energy was checked. In 162 cases drawn at random, a wider search from another seed found a top over 0.1 eV lower in r²SCAN for 11, by up to 1.05 eV (65% of its barrier). In 124 cases, VASP's r²SCAN barrier on the same structures differed by 0.01 eV on average (0.9%).", "conventions": "The reaction energy is the end's less the start's. Each is this route's own local minimum, with the reactants or the products side by side, and their lowest form can lie well under it. Atoms keep their numbers in the clean stack, but for added ones and the site's own H, which follow those, and z runs across the layers. Each near atom is given in one periodic image, so a bond may cross the cell's edge. An IAO charge is an atom's charge in our DFT code's intrinsic atomic orbitals.", "bonds_in_HSE06": {"broken": ["Si128–H259", "N260–H263"], "formed": ["Si128–N260", "H259–H263"]}, "barrier_eV": {"HSE06": 0.85, "HISS": 0.93, "r²SCAN": 0.82, "r²SCAN+rVV10": 0.81, "RPBE": 1.01}, "reverse_barrier_eV": {"HSE06": 0.9, "HISS": 1.05, "r²SCAN": 0.94, "r²SCAN+rVV10": 0.95, "RPBE": 0.83}, "reaction_energy_eV": {"HSE06": -0.06, "HISS": -0.12, "r²SCAN": -0.12, "r²SCAN+rVV10": -0.14, "RPBE": 0.18}, "eV over the neutral passivated site alone and NH₃ in the gas": {"start": {"HSE06": -0.02, "HISS": -0.06, "r²SCAN": -0.21, "r²SCAN+rVV10": -0.44, "RPBE": 0.27}, "top": {"HSE06": 0.82, "HISS": 0.87, "r²SCAN": 0.61, "r²SCAN+rVV10": 0.37, "RPBE": 1.27}, "end": {"HSE06": -0.08, "HISS": -0.18, "r²SCAN": -0.33, "r²SCAN+rVV10": -0.58, "RPBE": 0.44}}, "agreement_of_the_functionals": {"spread_of_the_barrier": "0.20 eV, or 24% of HSE06's barrier", "all_give_the_reaction_energy_one_sign": false}, "paths": {"HSE06": {"distance_along_it_angstrom": [0.0, 4.1, 9.32, 11.39, 15.67, 17.33, 19.91], "uncorrected_energy_eV": [0.0, 0.2, 0.85, 0.48, 0.05, -0.05, -0.05], "lengths_angstrom": {"Si128–H259": [1.49, 1.5, 2.74, 2.32, 3.33, 3.7, 3.84], "Si128–N260": [4.4, 2.09, 1.78, 1.7, 1.7, 1.69, 1.69], "H259–H263": [3.54, 2.49, 0.98, 0.75, 0.74, 0.74, 0.75], "N260–H263": [1.01, 1.02, 1.31, 2.27, 3.02, 2.74, 2.88]}}, "r²SCAN": {"distance_along_it_angstrom": [0.0, 4.42, 9.17, 10.84, 15.58, 17.58, 19.27], "uncorrected_energy_eV": [0.0, 0.23, 0.82, 0.5, -0.1, -0.04, -0.12], "lengths_angstrom": {"Si128–H259": [1.49, 1.51, 2.75, 2.29, 3.69, 3.93, 3.84], "Si128–N260": [4.44, 2.05, 1.78, 1.71, 1.7, 1.7, 1.7], "H259–H263": [3.61, 2.45, 0.98, 0.76, 0.74, 0.74, 0.74], "N260–H263": [1.01, 1.01, 1.31, 2.68, 2.88, 2.25, 2.88]}}}, "hydrogen's_vibrations_in_r²SCAN": {"moving_atoms_with_all_others_held": ["H259", "H263"], "harmonic_modes_per_cm": {"start": [646, 735, 791, 1242, 2145, 3419], "top": ["584i", 561, 970, 1330, 1481, 1807], "end": [270, 350, 417, 521, 571, 4383]}, "zero_point_energy_to_add_eV": {"barrier": {"H": -0.175, "D": -0.124}, "reverse_barrier": {"H": -0.022, "D": -0.016}, "reaction_energy": {"H": -0.153, "D": -0.108}}}, "rates": {"about": "Estimates as (kT/h) exp(−barrier/kT), with any zero-point term above, and with no entropy or tunnelling. They are for atoms that already lie as at that end, so the supply of a reactant isn't in them. A barrier under 0.15 eV has none, nor has a path with no top between its ends, or an end that is held or that lies over a dip. The isotope ratio is from the harmonic partition functions of the modes above. An error of 0.1 eV is a factor of 18 at 125 °C, and of 6 at 400 °C.", "forward at 125 °C": {"log10_per_second": {"HSE06": 4.4, "HISS": 3.4, "r²SCAN": 4.8, "r²SCAN+rVV10": 4.9, "RPBE": 2.3}, "spread_in_decades": 2.6, "rate_over_that_with_D_for_every_moving_H": 4.8}, "forward at 400 °C": {"log10_per_second": {"HSE06": 8.1, "HISS": 7.5, "r²SCAN": 8.3, "r²SCAN+rVV10": 8.4, "RPBE": 6.9}, "spread_in_decades": 1.5, "rate_over_that_with_D_for_every_moving_H": 2.7}, "reverse at 125 °C": {"log10_per_second": {"HSE06": 1.8, "HISS": -0.1, "r²SCAN": 1.3, "r²SCAN+rVV10": 1.2, "RPBE": 2.7}, "spread_in_decades": 2.8, "rate_over_that_with_D_for_every_moving_H": 2.2}, "reverse at 400 °C": {"log10_per_second": {"HSE06": 6.6, "HISS": 5.5, "r²SCAN": 6.3, "r²SCAN+rVV10": 6.2, "RPBE": 7.1}, "spread_in_decades": 1.6, "rate_over_that_with_D_for_every_moving_H": 2.1}}, "electrons_in_HSE06": {"gap of Si, eV": 1.13, "start": {"iao_charges": {"H259": -0.1, "N260": -0.89, "H261": 0.29, "H262": 0.29, "H263": 0.29, "Si128": 0.69}, "localised orbitals over the valence edge of Si": [{"eV": -1.62, "spin": "both", "filling": 1.0, "largest_shares": {"N260": 0.53}}]}, "top": {"iao_charges": {"H259": -0.26, "N260": -0.8, "H261": 0.33, "H262": 0.33, "H263": 0.23, "Si128": 0.96}}, "end": {"iao_charges": {"H259": -0.01, "N260": -0.93, "H261": 0.31, "H262": 0.31, "H263": 0.02, "Si128": 0.98}}}, "ends_in_HSE06": {"start": [{"atom": "H259", "bonds_angstrom": {"Si128": 1.487}}, {"atom": "N260", "bonds_angstrom": {"H261": 1.01, "H262": 1.011, "H263": 1.012}, "bond_angles_degrees": [106.8, 107.1, 107.5]}, {"atom": "H261", "bonds_angstrom": {"N260": 1.01}}, {"atom": "H262", "bonds_angstrom": {"N260": 1.011}}, {"atom": "H263", "bonds_angstrom": {"N260": 1.012}}, {"atom": "Si128", "bonds_angstrom": {"H259": 1.487, "O181": 1.638, "Si112": 2.328, "Si117": 2.332}, "bond_angles_degrees": [104.2, 105.6, 108.8, 111.9, 112.5, 113.2]}], "end": [{"atom": "H259", "bonds_angstrom": {"H263": 0.745}}, {"atom": "N260", "bonds_angstrom": {"H261": 1.005, "H262": 1.008, "Si128": 1.693}, "bond_angles_degrees": [111.3, 117.3, 122.8]}, {"atom": "H261", "bonds_angstrom": {"N260": 1.005}}, {"atom": "H262", "bonds_angstrom": {"N260": 1.008}}, {"atom": "H263", "bonds_angstrom": {"H259": 0.745}}, {"atom": "Si128", "bonds_angstrom": {"O181": 1.636, "N260": 1.693, "Si112": 2.311, "Si117": 2.33}, "bond_angles_degrees": [103.4, 104.9, 105.0, 113.4, 115.0, 115.0]}]}, "near_atoms_in_HSE06_angstrom": {"start": {"H263": [1.74, -3.6, 2.36], "H259": [0.34, -1.0, 0.4], "N260": [1.93, -3.1, 3.23], "H262": [2.83, -3.42, 3.56], "H261": [2.01, -2.12, 3.0], "Si128": [0.59, -1.88, -0.78], "O216": [-0.49, 1.99, 0.94], "Si117": [-1.33, -2.24, -2.06], "Si112": [2.38, -1.15, -2.07], "O181": [1.04, -3.36, -0.25], "O213": [0.87, -0.22, 3.64], "O256": [3.74, -0.37, 0.71], "O221": [-1.69, 0.37, 3.62], "Si127": [-3.26, -2.37, -0.73], "Si124": [-4.16, -0.08, -0.49], "O239": [-2.83, -3.15, 0.66], "Si151": [1.83, 1.1, 3.69], "Si162": [-0.59, -0.67, 4.18], "O199": [-1.03, -2.12, 3.66], "Si123": [4.25, -1.03, -0.69], "Si166": [4.06, 0.95, 1.55], "O247": [3.25, 0.85, 2.95], "O232": [-4.07, 1.0, 2.71], "Si145": [-3.15, 0.91, 4.03], "Si130": [1.56, -4.85, -0.62], "Si148": [-5.08, 0.21, 1.72], "O197": [1.66, -5.47, 0.89], "O176": [-5.34, -1.28, 2.34], "H139": [4.64, -2.27, 3.1], "O230": [-0.53, -4.29, 5.02], "Si138": [5.96, -1.9, 3.59], "O243": [1.59, -5.77, 4.62], "Si152": [0.67, -5.07, 5.73], "Si165": [2.99, 5.77, 4.17], "O140": [4.12, -5.25, 4.21], "H141": [4.85, -5.38, 3.61], "O223": [1.58, -4.15, 6.73]}, "top, those over 0.1 Å from the start": {"H263": [0.0, 0.0, 0.0], "H259": [-0.18, 0.6, -0.75], "N260": [0.33, -1.08, 0.67], "H262": [-0.43, -1.42, 1.24], "H261": [1.14, -0.94, 1.26], "Si128": [0.62, -2.02, -0.82], "O216": [-0.5, 2.0, 1.06], "O181": [1.08, -3.48, -0.32], "Si130": [1.62, -4.97, -0.64], "O243": [1.65, -5.66, 4.61], "O140": [4.22, -5.27, 4.3]}, "end, those over 0.1 Å from the start": {"H263": [-2.14, -1.11, 1.46], "H259": [-2.12, -0.37, 1.38], "N260": [0.5, -0.71, 0.38], "H262": [1.35, -0.44, 0.86], "H261": [-0.29, -0.65, 0.99], "O243": [1.62, -5.63, 4.58]}}, "other_routes_in_r²SCAN": ["Its top lies 0.12 eV over the given one's.", "Its start relaxed to quite another structure."], "run_times": ["r²SCAN relaxation in our DFT code (258 atoms): 66 s on 16 vCPUs (AMD EPYC).", "r²SCAN single point with a search for lower states in our DFT code, 4 runs (258 to 262 atoms): 119 to 223 s each on 16 vCPUs (AMD EPYC, Intel Xeon).", "sketches of the reaction's routes from a model of springs: 5 s on 2 vCPUs (AMD EPYC).", "searches for saddles and their ends with a learned potential, and not DFT (262 atoms): 176 s on one shared H100.", "search of the reaction's routes with the learned potential PET-MAD (262 atoms): 713 s on 16 vCPUs (Intel Xeon).", "r²SCAN single point in our DFT code, 4 runs (262 atoms): 32 to 86 s each on 16 vCPUs (AMD EPYC, Intel Xeon).", "r²SCAN relaxation of a reaction's end in our DFT code, 8 runs (262 atoms): 119 to 560 s each on 16 vCPUs (AMD EPYC, Intel Xeon, Intel Xeon 6975P-C).", "r²SCAN elastic band in our DFT code, 2 runs (262 atoms): 2,658 to 9,000 s each on 16 vCPUs (Intel Xeon).", "HSE06 relaxation in our DFT code (258 atoms): 20 s on one H100.", "HSE06 single point with a search for lower states in our DFT code (258 atoms): 34 s on one H200.", "HSE06 relaxation of a reaction's end in our DFT code, 2 runs (262 atoms): 341 to 914 s each on 16 vCPUs (Intel Xeon).", "HSE06 elastic band in our DFT code (262 atoms): 4,312 s on 32 vCPUs (AMD EPYC).", "HSE06 single point with a search for lower states in our DFT code, 3 runs (262 atoms): 35 to 36 s each on one H100.", "HISS single point with a search for lower states in our DFT code, 3 runs (262 atoms): 50 to 52 s each on one H100.", "HISS single point with a search for lower states in our DFT code (258 atoms): 60 s on one H200.", "RPBE single point with a search for lower states in our DFT code, 4 runs (258 to 262 atoms): 65 to 319 s each on 16 vCPUs (AMD EPYC, Intel Xeon).", "r²SCAN+rVV10 single point with a search for lower states in our DFT code, 4 runs (258 to 262 atoms): 100 to 319 s each on 16 vCPUs (AMD EPYC, Intel Xeon).", "r²SCAN displacements of hydrogen in our DFT code, 3 runs (262 atoms): 584 to 682 s each on 16 vCPUs (Intel Xeon)."]}